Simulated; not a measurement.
{"formula": "NaTlCa2O4", "space_group": "Imma", "property": "effective masses", "method": {"name": "r²SCAN without spin–orbit coupling or phonons, as the bare bands' conductivity masses, averaged over each edge's carriers at 300 K", "program": "The DFT code and BoltzTraP2 26.3.1", "known_error": "In our tests against HSE06 with spin–orbit coupling, r²SCAN's mean masses were 8% off for the electrons of 12 semiconductors and 13% off for the holes of nine, which were mostly too light."}, "notes": ["A carrier's mass is the harmonic mean over directions.", "The distance to the next band is the least at one k-point, among the states within 0.1 eV of the edge.", "Coordinates of k are in the reciprocal axes of the conventional cell.", "The remaining notes are on the crystal's structure and ground state.", "The gap in r²SCAN is typically 20 to 30% too narrow, by our tests."], "structure": {"cell": {"a": 6.82, "b": 6.846, "c": 9.246}, "sites": [["Na", "4c", 0.25, 0.25, 0.25], ["Tl", "4a", 0, 0, 0], ["Ca", "4b", 0, 0, 0.5], ["Ca", "4d", 0.25, 0.25, 0.75], ["O", "8h", 0, 0.0127, 0.7611], ["O", "8i", 0.2426, 0.25, 0.5012]], "relaxed_in": "r²SCAN", "starting_structure": "a calculated one from the Alexandria database"}, "values": {"electron_mass_mₑ": 0.35, "electron_masses_by_direction_mₑ": {"along c": 0.29, "along a": 0.38, "along b": 0.41}, "electron_density_of_states_mass_mₑ": 0.34, "effective_density_of_conduction_states_at_300_K_per_cm3": 5e+18, "conduction_bottom_at": "Γ", "distance_to_the_next_conduction_band_eV": 1.51, "hole_mass_mₑ": 1.4, "hole_masses_by_direction_mₑ": {"along c": 0.95, "along a": 1.6, "along b": 2.1}, "hole_density_of_states_mass_mₑ": 2.4, "effective_density_of_valence_states_at_300_K_per_cm3": 9.1e+19, "valence_top_at": "zone-boundary point k = (0.5, 0, 0.5)", "distance_to_the_next_valence_band_eV": 0.08}, "ground_state": {"method": "r²SCAN", "program": "dft", "energy_above_hull_meV_per_atom": 28, "magnetic_order": "none"}, "run_times": {"this_property": ["r²SCAN single point with band energies (16 atoms, 48 k-points, bands at 46 k-points): 21 s on 4 vCPUs (Intel Xeon).", "r²SCAN single point with band energies, 5 runs (16 atoms, 48 k-points): from 17 s (bands at 80 k-points) to 29 s (bands at 265 k-points) on 16 vCPUs (Intel Xeon), summing to 1.9 min.", "BoltzTraP2, band interpolation and Boltzmann transport (16 atoms, 7 bands, 611 irreducible k-points): 18 s on 4 vCPUs (Intel Xeon).", "Together these used 34 vCPU-minutes."]}}